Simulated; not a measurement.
{"formula": "YCuOTe", "space_group": "P4/nmm", "property": "elastic stiffness", "method": {"name": "r²SCAN, from the stresses under strains of about 1% with the atoms relaxed, at 0 K", "program": "dft", "known_error": "In our tests of r²SCAN on semiconductors and insulators without moments, the bulk modulus was typically 6% from the measured one (167 crystals), and the shear modulus 4%, mostly too high (57)."}, "notes": ["The constants are the independent ones, in Voigt's notation, with x along a and y in the plane of a and b.", "The first three moduli are a polycrystal's, as Hill's means of Reuss's and Voigt's bounds, and they give the sound speeds and the Debye temperature. The hydrostatic bulk modulus is a single crystal's, in the limit of zero pressure. The minimum conductivity is Cahill's estimate of what vibrations alone would carry in the same solid fully disordered, at high temperature, and isn't the crystal's.", "An elastically stable crystal can still have unstable vibrations.", "The values leave out spin–orbit coupling.", "The remaining notes are on the crystal's structure and ground state.", "r²SCAN puts Cu's and Ag's filled d levels too high, so such a compound's gap is typically 0.6 to 1.1 eV too narrow, and can close.", "With spin–orbit coupling a gap in r²SCAN is usually too narrow, so it needn't be nearer the real one than the gap without."], "structure": {"origin_choice": 2, "cell": {"a": 3.982, "c": 9.391}, "sites": [["Y", "2c", 0.25, 0.25, 0.3862], ["Cu", "2a", 0.75, 0.25, 0], ["O", "2b", 0.75, 0.25, 0.5], ["Te", "2c", 0.25, 0.25, 0.8141]], "relaxed_in": "r²SCAN", "starting_structure": "a calculated one from the Open Quantum Materials Database"}, "values": {"bulk_modulus_GPa": 81.7, "shear_modulus_GPa": 31.2, "young_modulus_GPa": 83.0, "poisson_ratio": 0.33, "elastically_stable": true, "elastic_constants_GPa": {"C11": 170, "C12": 44.4, "C13": 52.5, "C33": 109, "C44": 17.5, "C66": 40.4}, "density_g_per_cm3": 6.6, "hydrostatic_bulk_modulus_GPa": 80.3, "bulk_modulus_bounds_GPa": [80.3, 83.1], "shear_modulus_bounds_GPa": [27.3, 35.1], "universal_anisotropy_index": 1.5, "bulk_over_shear_modulus": 2.62, "young_moduli_along_x_y_z_GPa": [142, 142, 83.1], "linear_compressibilities_along_x_y_z_per_TPa": [3.15, 3.15, 6.15], "longitudinal_sound_speed_km_per_s": 4.32, "transverse_sound_speed_km_per_s": 2.17, "mean_sound_speed_km_per_s": 2.44, "debye_temperature_K": 274, "minimum_lattice_thermal_conductivity_W_per_m_K": 0.69}, "ground_state": {"method": "r²SCAN", "program": "dft", "energy_above_hull_meV_per_atom": 43, "magnetic_order": "none"}, "run_times": {"this_property": ["r²SCAN relaxation in a fixed cell for the elastic constants, 2 runs (8 atoms, 128 k-points, 5 steps): 12 s each on 16 vCPUs (AMD EPYC).", "r²SCAN relaxation in a fixed cell for the elastic constants, 3 runs (8 atoms, 128 k-points): from 10 s (1 step) to 21 s (3 steps) on 4 vCPUs (AMD EPYC), summing to 50 s.", "Together these used 9.7 vCPU-minutes."]}}